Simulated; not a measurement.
{"formula": "ZnIn2CrF6", "space_group": "I4/mmm", "property": "magnetic ground state among collinear orders", "method": {"name": "r²SCAN+U (U = 1 eV on Cr)", "program": "dft", "known_error": "On oxides and halides with a U in our tests, it told rightly whether a magnet has a net moment or is an antiferromagnet in 158 of 184, missed measured ordered moments by 0.3 μB on average, and gave an order to 10 of 11 that really have none. Its competing phases and elements may have used one too. Put on one zero, their energies agreed within 0.13 meV per atom in nine of ten, but about one magnetic run in fifty ended in another state."}, "notes": ["The moments are spins alone, and a site's is that within a sphere whose radius is about 0.4 of its atom's shortest bond.", "In our tests on five chlorides and bromides, the gap in r²SCAN with a U was up to 1.5 eV too narrow. We have tested no fluoride, whose gap may be several eV too narrow."], "caution": "Some of these results are doubtful; see the notes after them.", "structure": {"cell": {"a": 5.75, "c": 8.913}, "sites": [["Zn", "2a", 0, 0, 0], ["In", "4d", 0, 0.5, 0.25], ["Cr", "2b", 0, 0, 0.5], ["F", "4e", 0, 0, 0.222], ["F", "8h", 0.2554, 0.2554, 0]], "relaxed_in": "r²SCAN+U (U = 1 eV on Cr)", "starting_structure": "a calculated one from the Alexandria database"}, "values": {"magnetic_order": "ferromagnetic", "kind_of_order_is_decided_in_this_method": false, "net_moment_μB_per_formula_unit": 4.0, "magnetisation_T": 0.32, "site_moments_μB": {"Cr": 3.1}, "list_of_orders": [{"order": "parallel spins", "energy_meV_per_magnetic_atom": 0}, {"order": "spins opposed in half of the Cr–Cr pairs at 5.75 Å and half at 6.03 Å", "energy_meV_per_magnetic_atom": 0.2}, {"order": "spins opposed in all of the Cr–Cr pairs at 5.75 Å and half at 6.03 Å", "energy_meV_per_magnetic_atom": 0.6}, {"order": "spins opposed in none of the Cr–Cr pairs at 5.75 Å and all at 6.03 Å", "energy_meV_per_magnetic_atom": 0.6}]}, "ground_state": {"method": "r²SCAN+U", "program": "dft", "energy_above_hull_meV_per_atom": 99}, "notes_on_the_results": {"notes": ["By their coarse meshes of k-points, the list's energies can be several meV off.", "The lowest orders that were compared lie within 1 meV per magnetic atom of each other, so in this method the crystal would order only below about 10 K, if at all, unless other pairs of spins couple more strongly.", "The magnetic order is undecided, since the lowest states are too close to rank with confidence. One of them has opposed spins and no net moment, and the values are for another.", "This is the lowest state found from four collinear starts. The list's distances and energies, per Cr, are from rougher runs with fewer k-points, on the structure relaxed from parallel spins. With the full k-points, and relaxed only where that promised a gain, the best other state lies 0.3 meV per Cr higher. The gap depends on the order: in r²SCAN+U and on the same k-points, another state, with opposed spins and no net moment, has a gap that is 0.15 eV wider.", "The electrons with a U may settle in several states, and this is the lowest that a search found in this cell."]}}